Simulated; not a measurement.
{"formula": "CdSnSbP", "space_group": "Cc", "property": "Pockels effect", "method": {"name": "r²SCAN perturbation theory for χ⁽²⁾, the Raman tensors and the Born charges, and r²SCAN+rVV10 finite displacements for the vibrations at Γ, in a clamped cell at 0 K and at low optical frequency", "program": "The DFT code, with our own scripts for combining those by Veithen, Gonze and Ghosez's formula", "known_error": "The error of these figures isn't known, since our tests against measurement counted no such run."}, "notes": ["A direction in square brackets is a lattice vector's.", "The values leave out spin–orbit coupling."], "caution": "The crystal's structure or ground state is in some doubt; see the notes after the results.", "values": {"largest_r_pm_per_V": null, "largest_n3r_pm_per_V": null, "largest_n3r_over_the_permittivity_along_the_field_pm_per_V": null}, "structure": {"cell": {"a": 8.801, "b": 8.81, "c": 7.432, "beta": 125.24}, "sites": [["Cd", "4a", 0, 0.1485, 0], ["Sn", "4a", 0.0355, 0.3877, 0.5012], ["Sb", "4a", 0.1457, 0.121, 0.7504], ["P", "4a", 0.1446, 0.3806, 0.251]], "relaxed_in": "r²SCAN+rVV10", "starting_structure": "a calculated one from the Open Quantum Materials Database"}, "ground_state": {"method": "r²SCAN+rVV10", "program": "dft", "energy_above_hull_meV_per_atom": 20, "magnetic_order": "none"}, "notes_on_the_results": {"notes": ["This run failed a check, so its figures are only in these notes, as calculated, and aren't given as values. In r²SCAN+rVV10 the gap is only 0.30 eV, just under our limit of 0.3 eV, below which a response of third order may be far off. In r²SCAN+rVV10 the least direct gap is only 0.30 eV, under our limit of 0.7 eV, below which a response of third order depends strongly on the gap, and may not be converged. In r²SCAN+rVV10 the least direct gap is only 0.30 eV, just under our limit of 0.3 eV, below which the response to a field may not be converged.", "The electrons' response keeps r²SCAN's own gap, which is about 0.3 eV on its k-mesh, though a mesh can miss the band edges. The cell is clamped, as above its acoustic resonances, so the part that a piezoelectric strain adds is left out.", "r in pm/V, with its electrons' and its ions' parts in brackets, and x along a, y along b and z normal to both: r₂₃ = −7.96 (−8.79, +0.84), r₁₃ = +7.14 (+8.18, −1.04), r₄₂ = −6.94 (−8.17, +1.23), r₅₁ = +6.24 (+7.44, −1.21), r₁₁ = −2.85 (−3.10, +0.25), r₅₃ = −0.92 (−1.50, +0.58), and the other independent entries are smaller.", "The largest coefficient for any polarisation of the light and direction of the field is 9.77 pm/V, for light polarised at θ = 60° from z and φ = 180° from x, and a field at θ = 52° from z and φ = 180° from x. The clamped permittivity along that field is 18.0.", "Of that coefficient, taken as positive, the electrons give +11.6 pm/V and the ions −1.80. The ions' largest parts come from the vibrations at 289 cm⁻¹ (−0.73 pm/V, with its kinetic energy 88% on P), 156 cm⁻¹ (−0.56 pm/V, with 60% on Sb and 38% on Cd) and 323 cm⁻¹ (−0.40 pm/V, with 84% on P and 15% on Sn).", "The electrons' refractive index n at low frequency is 3.651 for light polarised at θ = 60° from z and φ = 0° from x; 3.737 along b; 3.955 at θ = 30° from z and φ = 180° from x (x lies along a, and z is normal to a and b). A field E changes the refractive index n by −n³rE/2.", "The product n³r reaches 572 pm/V, for about the same light and field as r.", "The ratio of n³r to the clamped permittivity along the field reaches 32.2 pm/V, for light polarised at θ = 53° from z and φ = 180° from x, and a field along [1 0 −1]. There n is 3.904, the clamped permittivity is 17.5, and r is 9.49 pm/V, of which the electrons give +11.3 pm/V and the ions −1.77. The ions' largest parts come from the vibrations at 289 cm⁻¹ (−0.98 pm/V, with its kinetic energy 88% on P) and 156 cm⁻¹ (−0.50 pm/V, with 60% on Sb and 38% on Cd).", "The remaining notes are on the crystal's structure and ground state.", "In r²SCAN+rVV10, a gap as narrow as this crystal's is often half the real one, or less."]}, "run_times": {"this_property": ["r²SCAN DFPT Raman tensors and χ⁽²⁾ with their ground state (8 atoms, 48 k-points, 392-point k-mesh for the density and further k-points of its own for the field's response): 85 min on 16 vCPUs (AMD EPYC).", "r²SCAN+rVV10 finite-difference Γ-point phonons with their ground state (8 atoms, 180 k-points): 2.9 min on 16 vCPUs (AMD EPYC).", "r²SCAN DFPT permittivity and Born charges with their ground state (8 atoms, 180 k-points, further k-points of its own for the field's response): 3.2 min on 16 vCPUs (AMD EPYC).", "Together these used 24 vCPU-hours."]}}